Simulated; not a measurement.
{"formula": "PdPt4Ag4", "space_group": "I4/mmm", "property": "optical response and colour of a metal", "method": {"name": "r²SCAN", "program": "dft", "known_error": "In our tests on 21 metals, its reflectance near 633 nm missed the measured one by 4 percentage points in the median, but by 19 to 28 in copper, TiN and AuAl₂, and in an earlier test by 38 in VN."}, "notes": ["The spectrum is that of independent particles, without local fields or spin–orbit coupling. The free electrons' damping isn't calculated, but taken as 0.1 eV. The transitions between bands are smeared by 0.1 eV, and their lifetimes, which would smooth peaks and dips, are left out.", "A reflectance is a flat surface's at normal incidence, and the colour is that of its mirror reflection in daylight. They and ε are means over polarisations. The film is free-standing and has that mean ε, and the sunlight is AM1.5G. The sphere is far smaller than the wavelength, and a value for a range is a mean over photon energy.", "r²SCAN puts the filled d bands of Ag too high, so any transitions from them begin too low, in a true metal by some tenths of an eV.", "The lowest plasmon is taken as the first energy at which ε₁ rises through zero with an ε₂ under 2, or under 5 if that zero is sharp. The strongest peak of energy loss can lie far higher. Over 8 eV ε₁ often grazes zero, so the plasmon can be many eV wide, and another zero could have counted. Its energy hasn't been tested against measurement."], "values": {"unscreened_plasma_energy_of_free_electrons_eV": 5.68, "least_unscreened_plasma_energy_over_polarisations_eV": 5.49, "polarisation_of_plasmon_and_onset": "none, as they are those of the mean ε", "lowest_plasmon_eV": 22.84, "interband_onset_eV": null, "reflectance_percent": {"450 nm": 57, "550 nm": 61, "633 nm": 64, "650 nm": 64}, "permittivity_at_633_nm": {"ε1": -9.0, "ε2": 19}, "interband_ε2": {"0.5 eV": 73, "0.75 eV": 41, "1 eV": 33, "1.25 eV": 29, "1.5 eV": 25, "2 eV": 18, "3 eV": 11, "5 eV": 4.8}, "plasmonic_quality_−ε1/ε2_at_633_nm": 0.47, "colour_CIELAB": {"L*": 82, "a*": 1, "b*": 4, "C*": 4}, "sunlight_absorbed_by_an_opaque_piece_percent": 33, "daylight_through_a_10_nm_film_percent": 25, "width_of_hyperbolic_range_eV": 0.0, "absorption_of_a_small_sphere_in_water_um2_per_um3": {"400 to 700 nm": 18, "700 to 1350 nm": 4.5}, "mean_interband_ε2_from_800_to_2500_nm": 37}, "structure": {"cell": {"a": 8.485, "c": 4.009}, "sites": [["Pd", "2a", 0, 0, 0], ["Pt", "8i", 0.3401, 0, 0], ["Ag", "8h", 0.334, 0.334, 0]], "relaxed_in": "r²SCAN", "starting_structure": "a calculated one from the Alexandria database"}, "ground_state": {"method": "r²SCAN", "program": "dft", "energy_above_hull_meV_per_atom": 85, "magnetic_order": "none"}, "notes_on_the_results": {"notes": ["The free electrons' plasma energy is 5.68 eV (5.5 across c and 6.1 along c). The mean ε₁ first rises through zero at 6.54 eV, but with an ε₂ of 3.5 that is too damped to count as a plasmon. With such a loss a zero counts only if its width is under a fifth of its energy, and this one's width is more than that energy. The lowest zero that is sharp, or has little loss, is the plasmon at 22.84 eV.", "The mean ε₂ of the transitions between bands is already over 1 at 0.3 eV, the lowest energy that is looked at, so no onset is given. A clear window, in which it stays under 1 just above the plasmon, is looked for only where the plasmon lies under 5 eV.", "At 633 nm, depending on the polarisation, it reflects 62% across c and 67% along c, a contrast of 4 points by the unrounded values.", "The absorption of a small sphere of it in water has no strong, clear peak between 0.5 and 5 eV, but rises to 97 μm² per μm³ by 5 eV. The sphere's plasmon needs ε₁ near −3.5 and a small ε₂.", "From 6.37 eV to 6.66 eV, ε₁ is negative for one polarisation and positive for another. But to count as hyperbolic it has to be larger in size than ε₂ in both, and no such range is 0.05 eV wide. Within that stretch it comes nearest at 6.50 eV, where ε is −0.11 + 3.5i across c and 0.12 + 3.5i along c."]}, "run_times": {"this_property": ["r²SCAN single point with independent-particle optics (9 atoms, 375 k-points, 155 bands, k·p interpolation between the k-points): 66 s on 4 vCPUs (AMD EPYC)."]}}